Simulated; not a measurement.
{"formula": "Ag5(PO4)Se", "space_group": "P4/nmm", "property": "spin–orbit splittings at the band edges", "method": {"name": "r²SCAN with spin–orbit coupling", "program": "dft", "known_error": "In our tests on 11 semiconductors with no atom heavier than tellurium, r²SCAN's split-off energies were typically 5% under the measured ones (in Carrier and Wei, arXiv:cond-mat/0403409), while its gaps are usually too narrow, and its spin splittings have had only one test against measurement (Sakano et al., arXiv:1205.3005)."}, "notes": ["The bands, and so the gap, were made self-consistent with spin–orbit coupling, with no atom moved.", "The crystal has an inversion, which with time reversal keeps every level twofold, so no band's spins are split.", "The remaining notes are on the crystal's structure and ground state.", "r²SCAN puts Cu's and Ag's filled d levels too high, so such a compound's gap is typically 0.8 to 1.5 eV too narrow, and can close."], "structure": {"origin_choice": 2, "cell": {"a": 6.872, "c": 7.29}, "sites": [["Ag", "2c", 0.25, 0.25, 0.0308], ["Ag", "8j", 0.032, 0.032, 0.3053], ["P", "2a", 0.75, 0.25, 0], ["O", "8i", 0.25, 0.5656, 0.8775], ["Se", "2c", 0.25, 0.25, 0.5082]], "relaxed_in": "r²SCAN", "starting_structure": "a calculated one from the Materials Project"}, "values": {"r²SCAN_gap_without_the_coupling_eV": 0.62, "r²SCAN_gap_with_the_coupling_eV": 0.61, "valence_top_at": "M", "conduction_bottom_at": "Γ", "valence_spin_splitting_meV": 0, "valence_spin_splitting_coefficient_α_eV_Å": 0, "conduction_spin_splitting_meV": 0, "conduction_spin_splitting_coefficient_α_eV_Å": 0}, "ground_state": {"method": "r²SCAN", "program": "dft", "energy_above_hull_meV_per_atom": 0, "magnetic_order": "none"}, "notes_on_the_results": {"notes": ["Without the coupling, neither edge is a threefold level that lies clear of the other bands, so no split-off energy is given."]}, "run_times": {"this_property": ["r²SCAN+SOC single point with band energies (22 atoms, 48 k-points, with a search for the band edges over many further k-points): 27 s on 16 vCPUs (AMD EPYC)."]}}